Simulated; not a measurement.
{"formula": "SmAuGe", "space_group": "P6_3mc", "property": "surface energy and work function", "of": {"face": "(1 0 -1 2)", "terminations": ["Au, with Ge at 0.31 Å and 2 Sm at 0.58 Å beneath it as cut", "Ge, with Au at 0.31 Å and 2 Sm at 0.64 Å beneath it as cut"]}, "method": {"name": "r²SCAN on a slab", "program": "our DFT code", "known_error": "In our r²SCAN tests, work functions were 0.2 eV too low on average and up to 0.7 (37 faces of 16 crystals), and five elements' mean surface energies within 21% of measurement; compounds' are untested."}, "notes": ["The surface stress is rough: in our test on one face of a metal, it went from 0.8 to 1.9 N/m with the mesh and the thickness.", "The cut breaks 12.4 Sm–Au (3.10 to 3.32 Å), 12.4 Sm–Ge (3.05 to 3.37 Å), 4.1 Au–Ge (2.60 Å) and 4.1 Sm–Sm (3.86 Å) bonds per nm², for the two new faces together.", "The slab's two sides differ, so its energy and stress are their means, and any pair of numbers is in the order of the terminations.", "The slab is bare and stoichiometric. A learned potential (PET-OMat) chose its cut and starting positions, from which r²SCAN relaxed it, with its middle held. A reconstruction may have been missed, and no other thickness was tried.", "The values leave out spin–orbit coupling.", "The remaining notes are on the crystal's structure and ground state.", "Sm is calculated as trivalent, with its 4f electrons held in the core, so their moment and levels are left out. Its PAW file is pslibrary's, regenerated with an added f projector that was set by agreement with VASP.", "The ground state's values with spin–orbit coupling are our DFT code's without it, plus the changes that VASP finds in r²SCAN, since our DFT code can't add it with our PAW files that hold 4f electrons in the core."], "caution": "The crystal's structure or ground state is in some doubt; see the notes after the results.", "values": {"mean_surface_energy_J_per_m2": 1.1, "work_function_eV": [3.59, 3.94], "mean_tensile_surface_stress_averaged_over_directions_N_per_m": 0.9, "outer_atoms_move_out_from_slab_middle_A": [{"Au": -0.37}, {"Ge": -0.21}]}, "structure": {"cell": {"a": 4.435, "c": 7.713}, "sites": [["Sm", "2a", 0, 0, 0], ["Au", "2b", "1/3", "2/3", 0.2269], ["Ge", "2b", "1/3", "2/3", 0.7843]], "relaxed_in": "r²SCAN", "starting_structure": "a calculated one from the Materials Project", "slab": {"atoms": 30, "thickness_A": 13.6, "surface_cell": {"a": 4.44, "b": 10.89, "gamma": 90.0}}}, "ground_state": {"method": "r²SCAN", "program": "our DFT code", "energy_above_hull_meV_per_atom": 0, "magnetic_order_without_4f_moments": "none"}, "notes_on_the_results": {"notes": ["Another cut of this face gives 1.16 J/m², as the mean of its two sides.", "The remaining notes are on the crystal's structure and ground state.", "Learned potentials relaxed some other structures of this formula and put them higher, and DFT didn't calculate them, so one may still be lower."]}, "run_times": {"this_property": ["The learned potential PET-OMat, first guess at the structure, which DFT may not use (6 atoms): 10 s on 4 vCPUs (AMD EPYC).", "The learned potential PET-OMat, screening and relaxations of candidate slabs, 3 runs (at most 112 atoms): from 32 s (1 face) to 6.6 min (13 faces) on 16 vCPUs (AMD EPYC), summing to 8.1 min.", "Our DFT code, r²SCAN relaxation in a fixed cell, 5 runs (cell with vacuum): from 15 s (12 atoms, 81 k-points, 4 steps) to 6.5 min (60 atoms, 20 k-points, 7 steps) on 16 vCPUs, summing to 11 min.", "Our DFT code, r²SCAN single point, 6 runs: from 28 s (12 atoms, 936 k-points) to 4.0 min (60 atoms, 35 k-points, cell with vacuum) on 16 vCPUs (AMD EPYC), summing to 9.3 min.", "Our DFT code, r²SCAN single point, 4 runs: from 21 s (6 atoms, 1,521 k-points) to 2.3 min (6 atoms, 1,560 k-points) on 4 vCPUs (AMD EPYC), summing to 5.2 min.", "Together these used 7.8 vCPU-hours.", "These runs were for 5 cuts of its faces together."]}}